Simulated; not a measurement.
{"material": "amorphous Sr₀.₇La₀.₃O₀.₇N₀.₃ on monolayer WS₂", "family": "amorphous insulators on monolayer channels", "design": {"channel": "WS2", "host": "Sr", "guest": "La", "share": 0.3, "nitrogen": 0.3}, "what": "one periodic stack of partly crystallised Sr₀.₇La₀.₃O₀.₇N₀.₃ and monolayer WS₂, with two interfaces", "formula": "La16Sr38W12H8N18O39S24", "method": "A stack is periodic, with one perfect trigonal prismatic sheet of 12 formula units between the two faces of a film of the insulator. The film was melted and quenched alone by the learned potential PET-MAD, with every mass set to 25 u, and four hydrogens on each face, which extra anions balance (two H₂O in an oxide). Restraints kept it within 21 Å, the anions apart, and each hydrogen on an anion near its face. That potential, with D3's dispersion, laid the sheet on the film and set the stack's height. Then r²SCAN+rVV10 relaxed its atoms for up to about eight steps at Γ, and r²SCAN at one other k-point lined up the sheet and the film's middle by the potentials at their atoms. The insulator's edges are medians over 6 cells of the glass alone, which PET-MAD quenched and r²SCAN relaxed. They are from PBE0 with 1/ε∞ of exact exchange, in one snapshot of PET-MAD's zero-point and 300 K vibrations. The sheet is cut from the 2H crystal, as r²SCAN+rVV10 relaxes that. Its edges are the free sheet's in HSE06, each moved as spin–orbit coupling moves r²SCAN's. The code is our DFT code, but for the crystal, the spin–orbit shifts and the glass's ε∞, which are VASP's.", "check_against_measurements": {"summary": "This method failed its check, against 20 barriers for holes by photoemission on MoS₂ and WS₂ of one or more layers. A change of insulator was 1.31 eV off (root mean square), where 0.5 was allowed and predicting no change gives 1.28. The values were 1.0 eV off, and the worst, one each of TiO₂ and ZnO, 2.5 eV. Three changes of channel on silica were 0.95 eV off, against 0.57. Six conduction edges by internal photoemission were from 0.4 eV too low to 1.4 eV too high. These figures are from before hydrogen was tethered to the anions in the melt. The channel's gap, which the barrier for electrons subtracts, is unchecked, as are the density, the permittivity and the bonds.", "properties": {}}, "caveats": ["The barriers rest on the dipoles of the film's faces, which the potential and the assumed amount of hydrogen set, and the standard errors leave that out. The potential feels no long-range field, and nothing keeps a film unpolarised. So a stack's barriers are for the film's middle, between faces whose own can differ by 2 eV. An insulator that is grown on a sheet may meet it quite differently, and its screening of the sheet's gap isn't included.", "A stack has a gap if r²SCAN gives it over 0.3 eV at its one k-point. The others are averaged in, and the mean is unsound if they are the majority.", "By our own rule, a cell is partly crystallised if its cations' strongest Bragg peak is over half a perfect crystal's. Glassy ones have 0.15 to 0.4 of it, and some lie between.", "The hybrid's gaps of these glasses can miss those of real films by about 2 eV either way. Silica's is 9.9 eV against a measured 8.9 (Afanas'ev and Stesmans, 2000).", "The quick quench leaves defects in some films, such as molecules of water, or silicon with under four anions."], "caution": "Some of these results are doubtful; see the notes after them.", "this_stack": {"electron_barrier_ev": null, "hole_barrier_ev": null, "r2scan_gap_at_one_k_point_ev": 0.101}, "mean_of_all_stacks": {"electron_barrier_ev": null, "hole_barrier_ev": null, "percent_with_a_gap": 0.0}, "partly_crystallised": true, "strongest_bragg_peak_of_the_cations": 0.727, "closest_pair_across_without_hydrogen": {"atoms": "S–Sr", "angstrom": 2.98}, "hydrogens_on_no_anion": 0, "oxygens_with_two_or_more_hydrogens": 0, "quench_ps": 14.7, "structure_from_learned_potential": {"lattice_angstrom": [[10.97, 0.0, 0.0], [-5.485, 9.5, 0.0], [0.0, 0.0, 28.198]], "sites_fractional": [["W", 0.1551, 0.6814, 0.0532], ["S", 0.8225, 0.3475, 0.9985], ["S", 0.8233, 0.3489, 0.1097], ["W", 0.322, 0.0142, 0.0544], ["S", 0.9876, 0.6813, 0.9978], ["S", 0.9893, 0.6819, 0.1088], ["W", 0.1561, 0.1822, 0.0541], ["S", 0.8218, 0.848, 0.9976], ["S", 0.8201, 0.8475, 0.1094], ["W", 0.3197, 0.5124, 0.0532], ["S", 0.9888, 0.1809, 0.9983], ["S", 0.9894, 0.1823, 0.1086], ["W", 0.4882, 0.8496, 0.0527], ["S", 0.1543, 0.5137, 0.9978], ["S", 0.1551, 0.5151, 0.1089], ["W", 0.487, 0.3485, 0.0547], ["S", 0.1542, 0.0148, 0.9994], ["S", 0.1554, 0.0142, 0.1096], ["W", 0.6558, 0.6823, 0.0534], ["S", 0.3215, 0.3468, 0.998], ["S", 0.3212, 0.3491, 0.1099], ["W", 0.8214, 0.0141, 0.0532], ["S", 0.4886, 0.6808, 0.9978], ["S", 0.4852, 0.6814, 0.107], ["W", 0.6571, 0.1822, 0.0543], ["S", 0.3214, 0.8489, 0.9975], ["S", 0.3215, 0.8474, 0.1091], ["W", 0.8234, 0.5149, 0.054], ["S", 0.4913, 0.1837, 0.0], ["S", 0.4887, 0.1816, 0.1102], ["W", 0.9873, 0.8472, 0.0538], ["S", 0.6552, 0.5134, 0.9994], ["S", 0.6564, 0.5167, 0.1089], ["W", 0.9887, 0.3484, 0.0536], ["S", 0.6568, 0.0167, 0.9978], ["S", 0.6536, 0.0134, 0.1087], ["Sr", 0.6976, 0.5222, 0.5135], ["O", 0.6392, 0.4564, 0.3425], ["Sr", 0.0587, 0.2733, 0.4906], ["N", 0.3034, 0.9011, 0.2597], ["Sr", 0.5974, 0.6731, 0.2002], ["Sr", 0.1939, 0.2551, 0.6081], ["O", 0.7577, 0.3648, 0.5568], ["O", 0.3681, 0.5992, 0.2446], ["Sr", 0.1036, 0.1418, 0.2802], ["O", 0.2786, 0.3718, 0.448], ["La", 0.8318, 0.0518, 0.2041], ["N", 0.9709, 0.4586, 0.6736], ["Sr", 0.3707, 0.6176, 0.7416], ["O", 0.9601, 0.2342, 0.2527], ["N", 0.6178, 0.4206, 0.6652], ["Sr", 0.5179, 0.5222, 0.4023], ["Sr", 0.8429, 0.5691, 0.6217], ["O", 0.0339, 0.2069, 0.8639], ["Sr", 0.14, 0.1698, 0.3902], ["Sr", 0.0417, 0.3029, 0.7272], ["La", 0.4488, 0.149, 0.2367], ["N", 0.7513, 0.4374, 0.8906], ["Sr", 0.5024, 0.1897, 0.3614], ["O", 0.963, 0.0357, 0.4659], ["O", 0.1166, 0.9419, 0.8635], ["La", 0.2633, 0.9882, 0.794], ["N", 0.322, 0.0129, 0.5278], ["O", 0.9389, 0.7044, 0.2925], ["O", 0.2563, 0.0982, 0.6558], ["O", 0.3427, 0.1913, 0.2962], ["N", 0.2849, 0.448, 0.6735], ["La", 0.4147, 0.5805, 0.5137], ["O", 0.4169, 0.9666, 0.8474], ["O", 0.488, 0.1515, 0.755], ["Sr", 0.1643, 0.5162, 0.3988], ["La", 0.1816, 0.5556, 0.6289], ["Sr", 0.5929, 0.5815, 0.9004], ["O", 0.651, 0.8758, 0.249], ["Sr", 0.9332, 0.6842, 0.8525], ["O", 0.1706, 0.4744, 0.7948], ["N", 0.4302, 0.2928, 0.8727], ["Sr", 0.7106, 0.2168, 0.4845], ["N", 0.9392, 0.7367, 0.5415], ["La", 0.7877, 0.4643, 0.2766], ["N", 0.561, 0.7491, 0.5767], ["O", 0.8265, 0.5162, 0.7828], ["Sr", 0.0741, 0.8901, 0.4687], ["O", 0.6304, 0.1976, 0.2805], ["Sr", 0.8023, 0.8153, 0.3017], ["Sr", 0.3882, 0.8862, 0.4374], ["La", 0.3745, 0.2208, 0.4836], ["Sr", 0.5914, 0.9914, 0.7837], ["Sr", 0.3329, 0.0593, 0.9098], ["Sr", 0.143, 0.8237, 0.3436], ["O", 0.0329, 0.6949, 0.4219], ["La", 0.2652, 0.3417, 0.8369], ["Sr", 0.113, 0.4729, 0.2784], ["O", 0.2951, 0.7376, 0.3612], ["N", 0.9847, 0.7876, 0.6681], ["Sr", 0.2854, 0.7057, 0.844], ["Sr", 0.0581, 0.8008, 0.2171], ["Sr", 0.9421, 0.3552, 0.841], ["O", 0.9519, 0.1134, 0.654], ["Sr", 0.521, 0.2409, 0.6003], ["Sr", 0.7735, 0.8652, 0.5246], ["Sr", 0.7163, 0.6723, 0.7618], ["O", 0.3707, 0.57, 0.887], ["N", 0.2619, 0.7903, 0.6132], ["O", 0.2784, 0.6614, 0.4801], ["O", 0.8149, 0.1955, 0.7756], ["N", 0.5795, 0.4441, 0.2285], ["O", 0.7614, 0.7612, 0.8483], ["Sr", 0.3933, 0.3035, 0.7151], ["O", 0.089, 0.387, 0.5654], ["N", 0.5981, 0.0609, 0.6283], ["O", 0.271, 0.0459, 0.4086], ["O", 0.6203, 0.9665, 0.4883], ["La", 0.8353, 0.4942, 0.3986], ["La", 0.0396, 0.9925, 0.7013], ["Sr", 0.4385, 0.4503, 0.2953], ["La", 0.5912, 0.3322, 0.8192], ["O", 0.9924, 0.8451, 0.7722], ["O", 0.5897, 0.0126, 0.3731], ["O", 0.6289, 0.6766, 0.4679], ["Sr", 0.7241, 0.911, 0.414], ["O", 0.4876, 0.4664, 0.7844], ["O", 0.9407, 0.3815, 0.4537], ["O", 0.0723, 0.589, 0.8873], ["La", 0.4695, 0.9092, 0.5623], ["Sr", 0.5145, 0.5524, 0.6294], ["O", 0.582, 0.7184, 0.349], ["N", 0.9489, 0.9512, 0.2261], ["O", 0.6148, 0.8146, 0.7326], ["Sr", 0.7286, 0.3156, 0.7164], ["Sr", 0.6988, 0.9177, 0.6554], ["N", 0.5944, 0.3353, 0.4464], ["La", 0.4804, 0.8385, 0.3104], ["Sr", 0.8129, 0.1728, 0.3254], ["La", 0.1339, 0.8914, 0.5916], ["N", 0.9231, 0.4279, 0.3395], ["Sr", 0.0462, 0.5792, 0.5101], ["La", 0.0282, 0.6611, 0.7289], ["O", 0.925, 0.0256, 0.3479], ["N", 0.4215, 0.3828, 0.552], ["O", 0.9886, 0.5452, 0.2172], ["La", 0.9548, 0.9942, 0.8331], ["Sr", 0.3807, 0.9612, 0.6815], ["O", 0.2135, 0.3731, 0.3362], ["O", 0.1653, 0.1565, 0.7707], ["N", 0.2694, 0.7975, 0.7544], ["Sr", 0.8547, 0.2563, 0.6096], ["H", 0.3155, 0.8349, 0.2366], ["H", 0.6013, 0.4334, 0.1938], ["H", 0.3309, 0.6222, 0.2171], ["H", 0.9743, 0.4922, 0.1885], ["H", 0.3242, 0.5524, 0.9174], ["H", 0.836, 0.4678, 0.9124], ["H", 0.6698, 0.3695, 0.9119], ["H", 0.0819, 0.582, 0.9209]]}, "structure_after_r2scan": {"lattice_angstrom": [[10.97, 0.0, 0.0], [-5.485, 9.5, 0.0], [0.0, 0.0, 28.198]], "sites_fractional": [["W", 0.1499, 0.6994, 0.0544], ["S", 0.8174, 0.3603, 1.0], ["S", 0.8174, 0.3609, 0.1104], ["W", 0.316, 0.025, 0.0547], ["S", 0.9842, 0.696, 0.9977], ["S", 0.985, 0.6962, 0.1112], ["W", 0.1668, 0.1998, 0.0547], ["S", 0.8186, 0.863, 0.9995], ["S", 0.8175, 0.8619, 0.1095], ["W", 0.3154, 0.5243, 0.054], ["S", 0.987, 0.1924, 0.0004], ["S", 0.9886, 0.1933, 0.1082], ["W", 0.4833, 0.8681, 0.0539], ["S", 0.1495, 0.5286, 0.9993], ["S", 0.1512, 0.5294, 0.1094], ["W", 0.4674, 0.351, 0.0548], ["S", 0.149, 0.0261, 0.9989], ["S", 0.1512, 0.0256, 0.1112], ["W", 0.6501, 0.6958, 0.0541], ["S", 0.3172, 0.3639, 0.9956], ["S", 0.3173, 0.366, 0.1135], ["W", 0.808, 0.0267, 0.0543], ["S", 0.4827, 0.6955, 0.9989], ["S", 0.4794, 0.6956, 0.1081], ["W", 0.6501, 0.192, 0.0551], ["S", 0.3162, 0.8608, 0.9976], ["S", 0.3164, 0.8617, 0.1113], ["W", 0.824, 0.5316, 0.0548], ["S", 0.4854, 0.1936, 0.9992], ["S", 0.4829, 0.1918, 0.1112], ["W", 0.9868, 0.86, 0.0547], ["S", 0.6469, 0.5226, 0.0011], ["S", 0.6467, 0.5234, 0.1082], ["W", 0.9833, 0.3606, 0.0547], ["S", 0.6483, 0.0298, 0.9972], ["S", 0.6462, 0.0279, 0.1117], ["Sr", 0.7074, 0.5239, 0.5129], ["O", 0.6539, 0.4622, 0.3432], ["Sr", 0.0681, 0.2768, 0.4902], ["N", 0.3141, 0.9038, 0.2613], ["Sr", 0.6071, 0.676, 0.199], ["Sr", 0.1911, 0.2512, 0.6082], ["O", 0.7543, 0.3615, 0.559], ["O", 0.3833, 0.6061, 0.2451], ["Sr", 0.1169, 0.1481, 0.2788], ["O", 0.289, 0.3747, 0.4478], ["La", 0.8425, 0.0567, 0.2029], ["N", 0.9578, 0.4406, 0.6727], ["Sr", 0.3609, 0.6022, 0.7427], ["O", 0.9718, 0.2383, 0.2513], ["N", 0.6222, 0.435, 0.6694], ["Sr", 0.5297, 0.5276, 0.4028], ["Sr", 0.8472, 0.567, 0.6216], ["O", 0.012, 0.1881, 0.8603], ["Sr", 0.1562, 0.176, 0.3887], ["Sr", 0.0285, 0.2844, 0.7268], ["La", 0.4596, 0.1541, 0.2372], ["N", 0.7356, 0.4242, 0.892], ["Sr", 0.516, 0.1946, 0.3612], ["O", 0.9729, 0.0385, 0.4658], ["O", 0.1027, 0.9274, 0.8623], ["La", 0.2498, 0.9717, 0.7931], ["N", 0.3542, 0.0218, 0.5266], ["O", 0.9546, 0.7112, 0.2931], ["O", 0.2547, 0.0972, 0.6544], ["O", 0.3555, 0.1979, 0.2967], ["N", 0.2835, 0.4398, 0.6725], ["La", 0.4197, 0.5794, 0.5142], ["O", 0.4043, 0.9538, 0.847], ["O", 0.4724, 0.1354, 0.7529], ["Sr", 0.1744, 0.5197, 0.3987], ["La", 0.1759, 0.5504, 0.6314], ["Sr", 0.5718, 0.5569, 0.8977], ["O", 0.6653, 0.8803, 0.248], ["Sr", 0.9172, 0.6671, 0.8525], ["O", 0.1538, 0.458, 0.7937], ["N", 0.4145, 0.275, 0.873], ["Sr", 0.7141, 0.2168, 0.4853], ["N", 0.9459, 0.7414, 0.5398], ["La", 0.8009, 0.4696, 0.2778], ["N", 0.5665, 0.7566, 0.5815], ["O", 0.8121, 0.4941, 0.7851], ["Sr", 0.0805, 0.8916, 0.466], ["O", 0.6414, 0.2012, 0.2805], ["Sr", 0.8147, 0.819, 0.3009], ["Sr", 0.4006, 0.8877, 0.4365], ["La", 0.3836, 0.2224, 0.4826], ["Sr", 0.5734, 0.9743, 0.7819], ["Sr", 0.3177, 0.0435, 0.9092], ["Sr", 0.1593, 0.8297, 0.3436], ["O", 0.0529, 0.6978, 0.4226], ["La", 0.2463, 0.3224, 0.836], ["Sr", 0.1273, 0.4793, 0.2785], ["O", 0.3089, 0.7392, 0.3611], ["N", 0.0098, 0.7833, 0.6669], ["Sr", 0.2723, 0.6899, 0.8437], ["Sr", 0.0722, 0.8013, 0.2186], ["Sr", 0.9237, 0.3402, 0.8383], ["O", 0.9463, 0.0999, 0.6506], ["Sr", 0.5209, 0.2414, 0.6008], ["Sr", 0.7832, 0.8697, 0.5251], ["Sr", 0.701, 0.6511, 0.7606], ["O", 0.3497, 0.5487, 0.887], ["N", 0.2575, 0.7754, 0.6035], ["O", 0.2904, 0.6595, 0.4774], ["O", 0.7992, 0.1783, 0.7724], ["N", 0.5924, 0.4511, 0.2287], ["O", 0.7435, 0.7407, 0.8478], ["Sr", 0.3828, 0.2933, 0.7153], ["O", 0.0952, 0.3902, 0.5659], ["N", 0.5917, 0.0634, 0.6318], ["O", 0.282, 0.0463, 0.4088], ["O", 0.6343, 0.9677, 0.4895], ["La", 0.8498, 0.4976, 0.3995], ["La", 0.0322, 0.9769, 0.6991], ["Sr", 0.4537, 0.4574, 0.2954], ["La", 0.5746, 0.3137, 0.8189], ["O", 0.9729, 0.8251, 0.7705], ["O", 0.6029, 0.0174, 0.3739], ["O", 0.6359, 0.6776, 0.47], ["Sr", 0.7374, 0.917, 0.4138], ["O", 0.4724, 0.4508, 0.7862], ["O", 0.9472, 0.3853, 0.4565], ["O", 0.0575, 0.5736, 0.8866], ["La", 0.4769, 0.9107, 0.5621], ["Sr", 0.5163, 0.5519, 0.6295], ["O", 0.5996, 0.727, 0.35], ["N", 0.9625, 0.9551, 0.2225], ["O", 0.6037, 0.7993, 0.7326], ["Sr", 0.7142, 0.2955, 0.7146], ["Sr", 0.6913, 0.9184, 0.6579], ["N", 0.5987, 0.3373, 0.4465], ["La", 0.4941, 0.8428, 0.3108], ["Sr", 0.8242, 0.1749, 0.3242], ["La", 0.1384, 0.8882, 0.5892], ["N", 0.9333, 0.4293, 0.34], ["Sr", 0.0638, 0.5869, 0.5104], ["La", 0.0156, 0.6412, 0.7309], ["O", 0.9404, 0.0306, 0.3464], ["N", 0.4298, 0.3861, 0.5523], ["O", 0.9989, 0.5469, 0.217], ["La", 0.9364, 0.9738, 0.8313], ["Sr", 0.3612, 0.9462, 0.6799], ["O", 0.2258, 0.3768, 0.3349], ["O", 0.1563, 0.1428, 0.7686], ["N", 0.2595, 0.7813, 0.7534], ["Sr", 0.8551, 0.2497, 0.6074], ["H", 0.3412, 0.8552, 0.2351], ["H", 0.63, 0.4438, 0.1959], ["H", 0.3506, 0.644, 0.2205], ["H", 0.9825, 0.4872, 0.1899], ["H", 0.302, 0.5282, 0.9172], ["H", 0.8211, 0.4531, 0.9132], ["H", 0.6544, 0.3548, 0.9131], ["H", 0.0738, 0.5623, 0.9195]]}, "definitions": "The barrier for holes is the channel's valence edge less the insulator's, and that for electrons is the insulator's conduction edge less the channel's. By our own rule, the glass's valence edge passes over one filled level for every 20 anions, which in oxides usually puts it 0.2 to 0.7 eV under the highest, and with nitrogen can put it further. Its conduction edge passes over up to as many empty levels that are spread over fewer than ten atoms.", "notes_on_the_results": {"caveats": ["Half or more of this design's stacks partly crystallised, so its mean barriers aren't those of a wholly amorphous insulator."], "why_null": "Most of this design's stacks have no gap, so charge can cross their interfaces and pin the line-up. The mean barriers are left null, as are those of each stack with no gap."}, "run_times": ["r²SCAN and HSE06 on the channel in our DFT code, 2 runs (3 to 12 atoms): 22 to 28 s each on 16 vCPUs (AMD EPYC, Intel Xeon).", "melt, quench and vibrations of the glass with PET-MAD, 6 runs (100 atoms): 1,282 to 2,159 s each on 4 vCPUs (AMD EPYC).", "r²SCAN relaxation of the glass in our DFT code, 6 runs (100 atoms): 199 to 1,052 s each on 16 vCPUs (AMD EPYC, Intel Xeon).", "levels of the glass in our DFT code, once with HSE06 and twice with dielectric-dependent PBE0, 6 runs (100 atoms): 358 to 987 s each on 16 vCPUs (AMD EPYC, Intel Xeon).", "melt and quench of the film with PET-MAD, 16 runs (119 atoms): 1,651 to 2,405 s each on 4 vCPUs (AMD EPYC).", "relaxation of the sheet on the film with PET-MAD and D3, 16 runs (155 atoms): 292 to 1,172 s each on 4 vCPUs (AMD EPYC).", "r²SCAN+rVV10 relaxation of the stack in our DFT code, 16 runs (155 atoms): 101 to 219 s each on 16 vCPUs (AMD EPYC, Intel Xeon)."]}